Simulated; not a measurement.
{"formula": "YPd4P2", "space_group": "Cmmm", "property": "electric field gradients and quadrupole couplings", "method": {"name": "r²SCAN", "program": "dft", "known_error": "In our tests on 74 crystals, 83 quadrupole couplings of various elements lay typically 10% from the measured ones, and within 25% four times in five, though small ones can be far off."}, "notes": ["The gradients are for atoms at rest. Vzz is the tensor's principal value of largest size. A site's number counts its element's sites in the structure's order."], "caution": "Some of these results are doubtful; see the notes after them.", "structure": {"cell": {"a": 4.121, "b": 13.056, "c": 4.159}, "sites": [["Y", "2a", 0, 0, 0], ["Pd", "4i", 0, 0.3296, 0], ["Pd", "4j", 0, 0.1743, 0.5], ["P", "4j", 0, 0.415, 0.5]], "relaxed_in": "r²SCAN", "starting_structure": "a calculated one from the Alexandria database"}, "values": {"sites": {"Y": {"Vzz_1e21_V_per_m2": -5.61, "asymmetry": 0.32}, "Pd1": {"Vzz_1e21_V_per_m2": null}, "Pd2": {"Vzz_1e21_V_per_m2": null}, "P": {"Vzz_1e21_V_per_m2": 4.93, "asymmetry": 0.07, "Vzz_axis": "along b (towards a neighbouring P)"}}}, "ground_state": {"method": "r²SCAN", "program": "dft", "energy_above_hull_meV_per_atom": 40, "magnetic_order": "none"}, "notes_on_the_results": {"notes": ["In 10²¹ V/m², Vzz comes out as +2.97 (asymmetry 0.26) at Pd1 and +3.52 (asymmetry 0.02) at Pd2. That isn't given as a value, since it's what is left of large parts that cancel, on which our codes have disagreed.", "By Löwdin's projections, P's p orbital along the axis of Vzz holds 1.06 electrons, and the two across it 1.30 each on average. These counts move charge from anions to cations, so they compare only between sites with like neighbours, and to about 0.03 electron. In our tests such counts followed large changes of a gradient, but not always those of about 10%.", "At Y, a coarser mesh of k-points may change the gradient by up to a quarter, or by 0.04 × 10²¹ V/m² where it is small.", "The remaining notes are on the crystal's structure and ground state.", "The crystal lies 40 meV per atom above another structure of this formula, one built by analogy with a form of CePt₄P₂, in space group Pnma."]}, "run_times": {"this_property": ["r²SCAN single point with electric field gradients, 2 runs (7 atoms): 15 s (1,728 k-points) and 20 s (3,528 k-points) on 16 vCPUs (Intel Xeon).", "r²SCAN single point (7 atoms, 768 k-points): 48 s on 4 vCPUs (Intel Xeon).", "Together these used 13 vCPU-minutes."]}}